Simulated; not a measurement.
{"formula": "TaVPt2", "space_group": "Cmmm", "property": "magnetic ordering temperature, exchange couplings and magnons", "method": {"name": "r²SCAN linear response, with a classical Monte Carlo", "program": "The DFT code and UppASD 6.0.2"}, "notes": ["The spins are turned slightly, with all the electrons free to relax, and the energy is mapped on E = −Σ J e·e over pairs of unit vectors, so a positive J favours parallel spins.", "The Curie–Weiss temperature is much rougher than an ordering temperature, and can have the wrong sign where couplings compete.", "A coupling's neighbours are the number of such pairs that an atom of its first site has, on average.", "The values leave out spin–orbit coupling."], "caution": "Some of these results are doubtful; see the notes after them.", "structure": {"cell": {"a": 5.56, "b": 8.01, "c": 2.757}, "sites": [["Ta", "2a", 0, 0, 0], ["V", "2b", 0.5, 0, 0], ["Pt", "4f", 0.25, 0.25, 0.5]], "relaxed_in": "r²SCAN", "starting_structure": "a calculated one from the Alexandria database"}, "values": {"neel_temperature_K": 408, "mean_field_temperature_K": 765, "curie_weiss_temperature_K": -716, "model_keeps_the_order": true, "magnon_bandwidth_meV": 285, "fastest_magnon_speed_km_per_s": 120, "mean_spins_with_what_they_induce_μB": {"V": 1.6}, "chief_couplings": [{"pair": "V–V", "distance_Å": 2.76, "neighbours": 2, "spins": "opposed", "J_meV": -69.1}, {"pair": "V–V", "distance_Å": 4.88, "neighbours": 4, "spins": "half opposed", "J_meV": -4.5}, {"pair": "V–V", "distance_Å": 5.51, "neighbours": 2, "spins": "parallel", "J_meV": 4.4}, {"pair": "V–V", "distance_Å": 5.56, "neighbours": 2, "spins": "opposed", "J_meV": -20.3}, {"pair": "V–V", "distance_Å": 5.6, "neighbours": 8, "spins": "half opposed", "J_meV": 3.5}]}, "ground_state": {"method": "r²SCAN", "program": "dft", "energy_above_hull_meV_per_atom": 28, "magnetic_order": "antiferromagnetic"}, "notes_on_the_results": {"notes": ["The state that began with all its spins parallel has lost its moments, and lies 92 meV per spin above this order in r²SCAN, which is far less than parallel spins do in the model. So its spins don't follow the model, and none of these values can be relied on.", "In this calculation it is a metal.", "All of one atom's couplings add up to: V +192 meV. In such a sum each counts as positive where it favours this order. The model fades them out between 12 and 24 Å, and each sum is of the faded ones, though the chief couplings are given whole. Pairs that the crystal's symmetry relates have different couplings in this order, which no Heisenberg model on a rigid lattice would give. The couplings are therefore averaged, and then add up to: V +198 meV. In the model, parallel spins lie 191 meV per spin above this order, with the structure held.", "In the model this order is stable against every small turn, so no spiral, canting or other order lies lower. That is for the averaged couplings. With those that were calculated, a small turn lowers this order's energy. But the DFT code, with all the couplings that its k-mesh gives and none faded out, warned that the order is unstable. So it is doubtful that the order holds, though the model keeps it.", "The magnons are from linear spin-wave theory without anisotropy. The long waves' speed in the slowest direction couldn't be settled. The higher magnons would be broadened by the electrons' spin flips.", "The response is on a k-mesh of 750 points, with a smearing of 0.1 eV.", "A metal's distant couplings converge slowly. In our test on 142 metals of up to 16 atoms, by the force theorem, a k-mesh 1.5 times as fine, with the couplings faded out by 36 Å, changed the mean-field temperature by a median 1%. It changed those stiffnesses and magnon speeds that we would give as values by a median 3%, and one in ten by over 14%, and it reversed the order's stability against small turns in 9 of the metals.", "The remaining notes are on the crystal's structure and ground state.", "Only some starts reach its moments, and DFT often gives such a metal moments that the real one lacks, so this one's may not be real."]}, "run_times": {"this_property": ["r²SCAN single point (8 atoms, 135 k-points, spin-polarised, light settings): 16 s on 4 vCPUs (Intel Xeon).", "r²SCAN single point with exchange couplings (8 atoms, 750 k-points, spin-polarised): 21 min on 8 vCPUs (Intel Xeon).", "UppASD, classical Heisenberg Monte Carlo temperature scan with the model's ground state and spin waves (2 spins and 936 couplings per cell, supercells of some thousands of spins): 8.0 min on 2 vCPUs (AMD EPYC).", "Together these used 3.0 vCPU-hours."]}}